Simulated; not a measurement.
{"series": "surface segregation, as the cover changes (dopant: Pb; crystal: Si; face: (110))", "what_changes": "the cover", "about": "These values are gathered from the members' own records, and the series may have further members that aren't given here. A pair of members is compared in the methods that have both. The methods disagree on it if two put it in opposite orders, each by more than any stated margin, and it's otherwise too close to tell if one is within that margin. Signs are counted likewise. A percentage is null where the mean size is within the margin. Agreement between methods doesn't show that they're right.", "quantities": [{"quantity": "the segregation energy from a deep layer to the lowest site in the outermost layer of the atoms that it replaces, with any cover left in place, in eV", "methods_and_checks": ["Plane-wave PAW DFT on slabs in the DFT code, with no zero-point terms. The structures were relaxed with r²SCAN+rVV10, and any other method is a single point on those. This sort of step missed our check against measurements. Against 6 measured segregation enthalpies on Si(001) and Ge(001), r²SCAN+rVV10 was off by 0.29 eV on average (53% of their mean size), and too low in 4. On the same structures the error was 0.30 eV (53%) in HSE06-D3(BJ), 0.26 eV (47%) in rev-vdW-DF2, 0.28 eV (51%) in RPBE. Of 9 differences over 0.3 eV between those cases, r²SCAN+rVV10 had the right sign in 8, and was off by 0.39 eV (72%) on average. The references are all one laboratory's, from growth that may not have reached equilibrium, and no compound was checked. RPBE has no dispersion term, so can put a state that dispersion binds, as it does a large adsorbed molecule, far too high. The methods' agreement is therefore also counted without it. "], "members": [{"member": "Cl", "r²SCAN+rVV10": 0.28, "HSE06-D3(BJ)": 0.42, "rev-vdW-DF2": 0.2, "RPBE": 0.17, "ωB97M-V": 0.44}, {"member": "H", "r²SCAN+rVV10": 0.11, "HSE06-D3(BJ)": 0.17, "rev-vdW-DF2": 0.06, "RPBE": 0.06, "ωB97M-V": 0.14}], "agreement": {"margin": 0.03, "all methods but RPBE": {"on_each_member's_sign": {"agree": 2, "disagree": 0}, "on_each_pair's_order": {"agree": 1, "disagree": 0}}, "all methods": {"on_each_member's_sign": {"agree": 2, "disagree": 0}, "on_each_pair's_order": {"agree": 1, "disagree": 0}}, "HSE06-D3(BJ) against r²SCAN+rVV10": {"on_each_member's_sign": {"agree": 2, "disagree": 0}, "on_each_pair's_order": {"agree": 1, "disagree": 0}, "mean_difference": 0.1, "mean_absolute_difference_as_percent_of_the_mean_size": 51.3, "mean_absolute_difference_in_changes_between_members_as_percent_of_their_mean_size": 47.1}, "rev-vdW-DF2 against r²SCAN+rVV10": {"on_each_member's_sign": {"agree": 2, "disagree": 0}, "on_each_pair's_order": {"agree": 1, "disagree": 0}, "mean_difference": -0.065, "mean_absolute_difference_as_percent_of_the_mean_size": 33.3, "mean_absolute_difference_in_changes_between_members_as_percent_of_their_mean_size": 17.6}, "ωB97M-V against r²SCAN+rVV10": {"on_each_member's_sign": {"agree": 2, "disagree": 0}, "on_each_pair's_order": {"agree": 1, "disagree": 0}, "mean_difference": 0.095, "mean_absolute_difference_as_percent_of_the_mean_size": 48.7, "mean_absolute_difference_in_changes_between_members_as_percent_of_their_mean_size": 76.5}, "RPBE against r²SCAN+rVV10": {"on_each_member's_sign": {"agree": 2, "disagree": 0}, "on_each_pair's_order": {"agree": 1, "disagree": 0}, "mean_difference": -0.08, "mean_absolute_difference_as_percent_of_the_mean_size": 41.0, "mean_absolute_difference_in_changes_between_members_as_percent_of_their_mean_size": 35.3}}}, {"quantity": "the segregation energy from a deep layer to the lowest site in the second outermost layer of the atoms that it replaces, with any cover left in place, in eV", "methods_and_checks": ["Plane-wave PAW DFT on slabs in the DFT code, with no zero-point terms. The structures were relaxed with r²SCAN+rVV10, and any other method is a single point on those. This sort of step missed our check against measurements. Against 6 measured segregation enthalpies on Si(001) and Ge(001), r²SCAN+rVV10 was off by 0.29 eV on average (53% of their mean size), and too low in 4. On the same structures the error was 0.30 eV (53%) in HSE06-D3(BJ), 0.26 eV (47%) in rev-vdW-DF2, 0.28 eV (51%) in RPBE. Of 9 differences over 0.3 eV between those cases, r²SCAN+rVV10 had the right sign in 8, and was off by 0.39 eV (72%) on average. The references are all one laboratory's, from growth that may not have reached equilibrium, and no compound was checked. RPBE has no dispersion term, so can put a state that dispersion binds, as it does a large adsorbed molecule, far too high. The methods' agreement is therefore also counted without it. "], "members": [{"member": "Cl", "r²SCAN+rVV10": -0.1, "HSE06-D3(BJ)": -0.02, "rev-vdW-DF2": -0.14, "RPBE": -0.1, "ωB97M-V": -0.09}, {"member": "H", "r²SCAN+rVV10": -0.14, "HSE06-D3(BJ)": -0.09, "rev-vdW-DF2": -0.16, "RPBE": -0.16, "ωB97M-V": -0.14}], "agreement": {"margin": 0.03, "all methods but RPBE": {"on_each_member's_sign": {"agree": 1, "disagree": 0, "too_close_to_tell": 1}, "on_each_pair's_order": {"agree": 0, "disagree": 0, "too_close_to_tell": 1}}, "all methods": {"on_each_member's_sign": {"agree": 1, "disagree": 0, "too_close_to_tell": 1}, "on_each_pair's_order": {"agree": 0, "disagree": 0, "too_close_to_tell": 1}}, "HSE06-D3(BJ) against r²SCAN+rVV10": {"on_each_member's_sign": {"agree": 1, "disagree": 0, "too_close_to_tell": 1}, "on_each_pair's_order": {"agree": 1, "disagree": 0}, "mean_difference": 0.065, "mean_absolute_difference_as_percent_of_the_mean_size": 54.2, "mean_absolute_difference_in_changes_between_members_as_percent_of_their_mean_size": 75.0}, "rev-vdW-DF2 against r²SCAN+rVV10": {"on_each_member's_sign": {"agree": 2, "disagree": 0}, "on_each_pair's_order": {"agree": 0, "disagree": 0, "too_close_to_tell": 1}, "mean_difference": -0.03, "mean_absolute_difference_as_percent_of_the_mean_size": 25.0, "mean_absolute_difference_in_changes_between_members_as_percent_of_their_mean_size": 50.0}, "ωB97M-V against r²SCAN+rVV10": {"on_each_member's_sign": {"agree": 2, "disagree": 0}, "on_each_pair's_order": {"agree": 1, "disagree": 0}, "mean_difference": 0.005, "mean_absolute_difference_as_percent_of_the_mean_size": 4.2, "mean_absolute_difference_in_changes_between_members_as_percent_of_their_mean_size": 25.0}, "RPBE against r²SCAN+rVV10": {"on_each_member's_sign": {"agree": 2, "disagree": 0}, "on_each_pair's_order": {"agree": 1, "disagree": 0}, "mean_difference": -0.01, "mean_absolute_difference_as_percent_of_the_mean_size": 8.3, "mean_absolute_difference_in_changes_between_members_as_percent_of_their_mean_size": 50.0}}}]}